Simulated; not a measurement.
{"subject": "A step of wet etching: the Ti–N bond of Ti(OH)₃–NH₂, attacked in water by H₃PO₄, with 3 further water molecules", "context": "The cluster is a free molecule that stands for one site of the oxidised surface of a nitride of Ti, with no lattice to hold it. A metal starts with at most four neighbours here, fewer than it has in many solids, and so may react far more easily than its film. Its levels include its uptake of water, which is taken to be fast, so they aren't like for like with a nonmetal's. It can take up only the case's own few waters, which it shares with any second metal, so it may still have too few. The etchant is met in hot phosphoric acid. Clusters and etchants are crossed systematically, so this needn't be a workable etch, and one step's rate isn't a film's etch rate.", "cluster_smiles": "[OH][Ti:1]([OH])([OH])[NH2:2]", "etchant_smiles": "[OH:3]P(O)(O)=O", "numbered_atoms": "1 is the centre, 2 leaves it, and 3 or an atom like it attacks. Protons on N, O, S and halogens are free to move, so the names are of the starting forms.", "total_charge": 0, "method": {"search": "A learned potential (OrbMol-v2), with a correction for the solvent that we fitted to DFT, searched at random for the complexes, intermediates and saddles, with protons passing directly or by way of the other molecules. It kept only paths on which the named etchant breaks the named bond, though a water may bind the centre too, and which leave the cluster's other bonds whole. So an attack by another of the molecules, on another bond or on a capping group may be faster. Most of that search ran on a quicker network that we taught to copy the potential, which then refined the lowest. A second search tried more of the waters on each metal, and other ways of sharing them and their protons, at the minima and saddles of the likelier paths, and a third did so again at those that then seemed to decide the barrier. DFT converged those that seemed clearly lower, and ωB97M-V chose among them. B3LYP-D4 binds each of a metal's ligands about 10 kJ/mol more weakly than ωB97M-V. That, and its liking for H₃O⁺, were then allowed for in choosing those forms, the paths and the side wells. All structures are closed shells, so no path by way of radicals, or of the solid's own electrons and holes, was searched.", "structures_and_vibrations": "B3LYP-D4 in PySCF, in a C-PCM continuum of water with SMD's radii (but at least 2 Å for metals), then converged the lowest candidates, followed each saddle downhill to both its ends by relaxations in short steps, and gave the vibrations, by differences of its forces. Its basis is def2-SVP on H to F, and def2-TZVP on heavier atoms without the main groups' f functions, with diffuse functions on N, chalcogens and halogens. Every structure, vibration and energy here is from DFT or beyond. ", "energies": "Final energies are single points by PySCF, in the def2-TZVPD basis with density fitting, in SMD's continuum of water at 25 °C, with SMD18's radii for Br and I and at least 2 Å for each metal. Elements past Kr have def2's scalar-relativistic core potentials, and there is no other relativity, no spin–orbit coupling and no counterpoise correction. The second continuum is C-PCM, with 1.2 times the van der Waals radii (1.32 Å for H, and at least 2.4 Å for metals) and no surface tensions. The values in a vacuum are on the same structures. There most ions with two or more negative charges don't bind their last electrons, which only the basis holds in. CCSD(T) is a composite estimate of its basis limit in a vacuum, with ωB97M-V's solvation energy added: Hartree–Fock in quadruple zeta, MP2's correlation extrapolated from triple and quadruple zeta (both by PySCF), and Psi4's DLPNO-CCSD(T) less its local MP2 in triple zeta, with its normal cut-offs, but for a tight one on pairs and looser ones on triples. The bases are jun-cc-pV(n+d)Z for H, B to F and Al to Cl, cc-pwCVnZ for the d block, and aug-cc-pwCVnZ less its highest diffuse shell for the heavier p block, with core potentials from Cu on. The d block's outer cores and the heavier p block's d shells are correlated, and other cores are frozen. On 14 small reactions of ours, the local approximation was 0.014 eV (0.6% of their mean size) from canonical CCSD(T) on average, and at most 0.04 eV (3%), and bound every complex a little too weakly.", "charges_and_bond_orders": "Charges, Wiberg's bond orders (both in intrinsic atomic orbitals) and frontier levels are ωB97M-V's in SMD. Atoms are numbered by their lines in that point's own structure, and angles are in degrees.", "free_energies": "A free energy adds to each method's energy the zero-point and thermal terms of a rigid rotor and harmonic oscillator, with Grimme's free-rotor entropy for soft modes, at 1 mol/L. Each state is the lowest arrangement that was found for it, with no symmetry number or entropy of conformers, so values are for one bond. Changes of conformer and of hydrogen bonds, the moves of protons away from an intermediate's centre or within the reactants' and products' complexes, and a metal's uptake of water are all taken to be fast.", "barriers_and_rates": "The barrier is the largest rise in free energy along the path, from the separate reactants, their complex, or any intermediate that is reached before that rise's top. B3LYP-D4, with estimated thermal terms, judges which minima off the path are so reached. But where such a minimum seemed deep enough to raise the barrier, and its way in lay within about 30 kJ/mol of that top, ωB97M-V at 25 °C settles it for all methods. Every method's barrier is along the path that is lowest by ωB97M-V, which needn't be its own lowest. Rates are Eyring's, with no tunnelling or recrossing. The continuum is that of pure water at 25 °C at every temperature, which is a rough stand-in for a hot or concentrated bath, and its own entropy is counted in the energy. Bringing molecules together costs a gas's entropy here, so a barrier from the separate reactants probably grows too fast with temperature, by roughly 15 kJ/mol in 100 K, and these rates give no reliable activation energy."}, "known_errors": "These calculations missed their check against measurements, in every method. On 31 measured rates of molecules in water, ωB97M-V's barriers are 13 kJ/mol (17%) off on average, which is over a hundredfold in rate. It orders 49 of 53 clearly different pairs of molecules' rates rightly, but its differences are about as far off as the measured ones are large. Against 19 etch rates of Si, Ge and their compounds, each taken as one site's barrier, it's 27 kJ/mol (30%) off, and orders only 16 of 21 clear pairs rightly, so it doesn't predict selectivities. Its 22 activation energies are 30 kJ/mol (51%) too low on average. No molecule tested an oxidation, fluoride's attack on Si, or any bond of Si or Ge but Si–O, and nothing tested HfO₂, ZrO₂, a low-k film or any III–V compound but AlN. For metals, ωB97M-V's barriers are 15 kJ/mol (29%) too low on average for eight exchanges on dissolved Al and Ga. Against nine etch rates of metals' oxides they are 44 (54%) too low, and order only 8 of 14 clear pairs rightly. In our own tests, three new searches in place of the one, with an earlier and less thorough way of following them up, moved 102 barriers by 4 kJ/mol (6%) on average, 13 of them by over 10, and by at most 26. Converging and vibrating the structures again in a triple-zeta basis on every atom moved 21 smaller cases' barriers by 1.2 kJ/mol (1.4%) on average, and by at most 4. The forces leave out the grid's response. Adding it, on a finer grid, moved 34 structures' free energies by 0.3 kJ/mol on average (0.4% of a typical barrier), and by at most 3.", "separate_reactants": {"about": "The zero of every level is the cluster alone at 1 mol/L, and the etchant together with its waters at 1 mol/L, each in the continuum. The cluster's form has NH₃(Ti) and O(Ti) in place of the named form's NH₂(Ti) and OH(Ti), since none was found that is clearly lower by ωB97M-V. Its metal has taken up no more water there, so the other levels include any that it then binds.", "cluster": {"centre": "Ti2", "centre's_charge": 1.43, "centre's_neighbours": [{"atoms": "Ti2–N1", "group": "NH₃, which leaves", "length_ang": 2.144, "bond_order": 0.42, "charge": -0.8, "hydrogen_bonds_accepted": 0}, {"atoms": "Ti2–O3", "group": "OH", "length_ang": 1.855, "bond_order": 0.87, "charge": -0.86, "hydrogen_bonds_accepted": 0, "angle_from_the_leaving_atom": 107}, {"atoms": "Ti2–O4", "group": "O", "length_ang": 1.659, "bond_order": 1.81, "charge": -0.78, "hydrogen_bonds_accepted": 0, "angle_from_the_leaving_atom": 105}, {"atoms": "Ti2–O5", "group": "OH", "length_ang": 1.855, "bond_order": 0.87, "charge": -0.86, "hydrogen_bonds_accepted": 0, "angle_from_the_leaving_atom": 107}], "highest_filled_eV": -11.092, "lowest_empty_eV": 0.663}, "etchant_with_its_waters": {"molecules": "H₃PO₄ + 3 H₂O", "highest_filled_eV": -11.023, "imaginary_modes_counted_as_real_per_cm": ["14i"]}}, "mechanism": "binding first: the metal takes a new group, beside its waters or in place of one, and the bond breaks afterwards", "lowest_path_found": [{"point": "the reactants' complex", "molecules": "TiH₁₀NO₅⁺ + H₂PO₄⁻ + H₂O", "free_energy_at_25_C_kJ_per_mol": {"ωB97M-V": -36.9, "PBE0-D3(BJ)": -29.6, "r²SCAN-D4": -37.5, "LC-ωPBE-D3(BJ)": -33.1, "ωB97M-V in C-PCM": -44.8}, "energy_without_thermal_terms_by_ωB97M-V_kJ_per_mol": -105.1, "centre": "Ti2", "centre's_charge": 1.41, "centre's_neighbours": [{"atoms": "Ti2–N5", "group": "NH₃, which leaves", "length_ang": 2.193, "bond_order": 0.39, "charge": -0.78, "hydrogen_bonds_accepted": 0}, {"atoms": "Ti2–O1", "group": "O", "length_ang": 1.66, "bond_order": 1.83, "charge": -0.66, "hydrogen_bonds_accepted": 1, "angle_from_the_leaving_atom": 98}, {"atoms": "Ti2–O3", "group": "OH", "length_ang": 1.864, "bond_order": 0.9, "charge": -0.83, "hydrogen_bonds_accepted": 0, "angle_from_the_leaving_atom": 91}, {"atoms": "Ti2–O4", "group": "OH₂", "length_ang": 2.087, "bond_order": 0.4, "charge": -0.72, "hydrogen_bonds_accepted": 0, "angle_from_the_leaving_atom": 160}, {"atoms": "Ti2–O11", "group": "OH₂", "length_ang": 2.5, "bond_order": 0.14, "charge": -0.78, "hydrogen_bonds_accepted": 0, "angle_from_the_leaving_atom": 80}, {"atoms": "Ti2–O12", "group": "OH₂", "length_ang": 2.175, "bond_order": 0.3, "charge": -0.74, "hydrogen_bonds_accepted": 0, "angle_from_the_leaving_atom": 81}]}, {"point": "saddle 1", "what": "Between the two ends of its descents, Ti2–O8 forms.", "unstable_mode_per_cm": "70i", "that_mode_mostly_changes": ["Ti2–O8"], "free_energy_at_25_C_kJ_per_mol": {"ωB97M-V": -13.5, "PBE0-D3(BJ)": -15.7, "r²SCAN-D4": -19.0, "LC-ωPBE-D3(BJ)": -15.2, "ωB97M-V in C-PCM": -21.1}, "energy_without_thermal_terms_by_ωB97M-V_kJ_per_mol": -90.1, "centre": "Ti2", "centre's_charge": 1.41, "centre's_neighbours": [{"atoms": "Ti2–N5", "group": "NH₃, which leaves", "length_ang": 2.155, "bond_order": 0.41, "charge": -0.79, "hydrogen_bonds_accepted": 0}, {"atoms": "Ti2–O1", "group": "O", "length_ang": 1.634, "bond_order": 2.0, "charge": -0.65, "hydrogen_bonds_accepted": 0, "angle_from_the_leaving_atom": 103}, {"atoms": "Ti2–O3", "group": "OH", "length_ang": 1.892, "bond_order": 0.77, "charge": -0.8, "hydrogen_bonds_accepted": 1, "angle_from_the_leaving_atom": 90}, {"atoms": "Ti2–O4", "group": "OH₂", "length_ang": 2.096, "bond_order": 0.37, "charge": -0.72, "hydrogen_bonds_accepted": 0, "angle_from_the_leaving_atom": 150}, {"atoms": "Ti2–O8", "group": "O(P)", "length_ang": 3.192, "bond_order": 0.04, "charge": -1.06, "hydrogen_bonds_accepted": 2, "angle_from_the_leaving_atom": 62}, {"atoms": "Ti2–O11", "group": "OH₂", "length_ang": 2.101, "bond_order": 0.36, "charge": -0.73, "hydrogen_bonds_accepted": 0, "angle_from_the_leaving_atom": 82}]}, {"point": "intermediate 1", "what": "an intermediate with the bond whole, and a new group other than water on the metal", "molecules": "TiH₁₀PNO₈ + 2 H₂O", "free_energy_at_25_C_kJ_per_mol": {"ωB97M-V": -61.1, "PBE0-D3(BJ)": -57.8, "r²SCAN-D4": -68.2, "LC-ωPBE-D3(BJ)": -55.4, "ωB97M-V in C-PCM": -80.8}, "energy_without_thermal_terms_by_ωB97M-V_kJ_per_mol": -124.7, "centre": "Ti2", "centre's_charge": 1.49, "centre's_neighbours": [{"atoms": "Ti2–N5", "group": "NH₃, which leaves", "length_ang": 2.231, "bond_order": 0.35, "charge": -0.79, "hydrogen_bonds_accepted": 0}, {"atoms": "Ti2–O1", "group": "OH", "length_ang": 1.818, "bond_order": 1.04, "charge": -0.74, "hydrogen_bonds_accepted": 0, "angle_from_the_leaving_atom": 88}, {"atoms": "Ti2–O3", "group": "OH", "length_ang": 1.853, "bond_order": 0.91, "charge": -0.75, "hydrogen_bonds_accepted": 1, "angle_from_the_leaving_atom": 90}, {"atoms": "Ti2–O4", "group": "OH", "length_ang": 1.916, "bond_order": 0.73, "charge": -0.8, "hydrogen_bonds_accepted": 1, "angle_from_the_leaving_atom": 167}, {"atoms": "Ti2–O10", "group": "O(P)", "length_ang": 1.987, "bond_order": 0.52, "charge": -0.97, "hydrogen_bonds_accepted": 0, "angle_from_the_leaving_atom": 82}, {"atoms": "Ti2–O13", "group": "OH₂", "length_ang": 2.194, "bond_order": 0.29, "charge": -0.73, "hydrogen_bonds_accepted": 0, "angle_from_the_leaving_atom": 82}]}, {"point": "saddle 2", "what": "Between the two ends of its descents, Ti2–N5 breaks and H27 moves from O8 to N5.", "unstable_mode_per_cm": "146i", "that_mode_mostly_changes": ["N5–H27", "Ti2–N5"], "free_energy_at_25_C_kJ_per_mol": {"ωB97M-V": -17.4, "PBE0-D3(BJ)": -9.3, "r²SCAN-D4": -22.3, "LC-ωPBE-D3(BJ)": -8.2, "ωB97M-V in C-PCM": -30.7}, "energy_without_thermal_terms_by_ωB97M-V_kJ_per_mol": -77.5, "centre": "Ti2", "centre's_charge": 1.47, "centre's_neighbours": [{"atoms": "Ti2–N5", "group": "NH₃, which leaves", "length_ang": 2.754, "bond_order": 0.14, "charge": -0.85, "hydrogen_bonds_accepted": 1}, {"atoms": "Ti2–O1", "group": "OH", "length_ang": 1.832, "bond_order": 0.99, "charge": -0.77, "hydrogen_bonds_accepted": 0, "angle_from_the_leaving_atom": 80}, {"atoms": "Ti2–O3", "group": "OH", "length_ang": 1.835, "bond_order": 0.98, "charge": -0.78, "hydrogen_bonds_accepted": 0, "angle_from_the_leaving_atom": 170}, {"atoms": "Ti2–O4", "group": "OH₂", "length_ang": 2.207, "bond_order": 0.28, "charge": -0.73, "hydrogen_bonds_accepted": 0, "angle_from_the_leaving_atom": 75}, {"atoms": "Ti2–O9", "group": "O(P)", "length_ang": 1.995, "bond_order": 0.5, "charge": -0.97, "hydrogen_bonds_accepted": 0, "angle_from_the_leaving_atom": 83}, {"atoms": "Ti2–O11", "group": "OH", "length_ang": 1.819, "bond_order": 1.02, "charge": -0.78, "hydrogen_bonds_accepted": 0, "angle_from_the_leaving_atom": 86}], "other_changing_bonds": [{"atoms": "N5–H27", "length_ang": 2.032, "bond_order": 0.04}]}, {"point": "the products' complex", "molecules": "TiH₈PO₉⁻ + NH₄⁺ + H₂O", "free_energy_at_25_C_kJ_per_mol": {"ωB97M-V": -67.7, "PBE0-D3(BJ)": -64.8, "r²SCAN-D4": -80.2, "LC-ωPBE-D3(BJ)": -62.1, "ωB97M-V in C-PCM": -77.1}, "energy_without_thermal_terms_by_ωB97M-V_kJ_per_mol": -135.6, "centre": "Ti2", "centre's_charge": 1.48, "centre's_neighbours": [{"atoms": "Ti2–N5", "group": "NH₄, which leaves", "length_ang": 4.018, "bond_order": 0, "charge": -0.62, "hydrogen_bonds_accepted": 0}, {"atoms": "Ti2–O3", "group": "OH", "length_ang": 1.888, "bond_order": 0.8, "charge": -0.8, "hydrogen_bonds_accepted": 1}, {"atoms": "Ti2–O4", "group": "OH", "length_ang": 1.844, "bond_order": 0.95, "charge": -0.79, "hydrogen_bonds_accepted": 0}, {"atoms": "Ti2–O8", "group": "O(P)", "length_ang": 1.934, "bond_order": 0.64, "charge": -0.94, "hydrogen_bonds_accepted": 0}, {"atoms": "Ti2–O11", "group": "OH", "length_ang": 1.842, "bond_order": 0.96, "charge": -0.78, "hydrogen_bonds_accepted": 0}, {"atoms": "Ti2–O12", "group": "OH₂", "length_ang": 2.228, "bond_order": 0.27, "charge": -0.74, "hydrogen_bonds_accepted": 0}, {"atoms": "Ti2–O13", "group": "OH₂", "length_ang": 2.239, "bond_order": 0.26, "charge": -0.74, "hydrogen_bonds_accepted": 0}]}], "barrier": {"at_25_C_kJ_per_mol": {"ωB97M-V": 43.8, "PBE0-D3(BJ)": 48.4, "r²SCAN-D4": 45.8, "LC-ωPBE-D3(BJ)": 47.2, "ωB97M-V in C-PCM": 50.1}, "range_over_the_methods_kJ_per_mol": 6.3, "that_range_as_percent_of_ωB97M-V's_barrier": 14, "by_ωB97M-V_it_runs": "from intermediate 1 to saddle 2", "its_parts_by_ωB97M-V_kJ_per_mol": {"energy_in_a_vacuum": 59.7, "the_continuum": -12.4, "zero_point_energy": -1.6, "thermal_enthalpy": 0.9, "minus_T_times_entropy": -2.9}, "the_same_rise_by_the_structures'_B3LYP-D4_kJ_per_mol": 43.6}, "rates": [{"celsius": 25, "barrier_by_ωB97M-V_kJ_per_mol": 43.8, "log10_of_the_rate_per_second_with_1_mol_per_L_of_etchant": {"ωB97M-V": 5.1, "PBE0-D3(BJ)": 4.3, "r²SCAN-D4": 4.8, "LC-ωPBE-D3(BJ)": 4.5, "ωB97M-V in C-PCM": 4.0}}, {"celsius": 80, "barrier_by_ωB97M-V_kJ_per_mol": 43.2, "log10_of_the_rate_per_second_with_1_mol_per_L_of_etchant": {"ωB97M-V": 6.5, "PBE0-D3(BJ)": 5.8, "r²SCAN-D4": 6.2, "LC-ωPBE-D3(BJ)": 6.0, "ωB97M-V in C-PCM": 5.5}}, {"celsius": 160, "barrier_by_ωB97M-V_kJ_per_mol": 42.4, "log10_of_the_rate_per_second_with_1_mol_per_L_of_etchant": {"ωB97M-V": 7.8, "PBE0-D3(BJ)": 7.3, "r²SCAN-D4": 7.6, "LC-ωPBE-D3(BJ)": 7.4, "ωB97M-V in C-PCM": 7.1}}], "other_minima": [{"point": "intermediate 2", "what": "an intermediate with the bond whole, and a new group other than water on the metal", "molecules": "TiH₈PNO₇ + 3 H₂O", "free_energy_at_25_C_kJ_per_mol": {"ωB97M-V": -51.8, "PBE0-D3(BJ)": -49.7, "r²SCAN-D4": -60.1, "LC-ωPBE-D3(BJ)": -46.3, "ωB97M-V in C-PCM": -64.1}, "energy_without_thermal_terms_by_ωB97M-V_kJ_per_mol": -126.2, "centre": "Ti2", "centre's_charge": 1.46, "centre's_neighbours": [{"atoms": "Ti2–N5", "group": "NH₃, which leaves", "length_ang": 2.163, "bond_order": 0.42, "charge": -0.77, "hydrogen_bonds_accepted": 0}, {"atoms": "Ti2–O1", "group": "OH", "length_ang": 1.818, "bond_order": 1.05, "charge": -0.74, "hydrogen_bonds_accepted": 0, "angle_from_the_leaving_atom": 99}, {"atoms": "Ti2–O3", "group": "OH", "length_ang": 1.791, "bond_order": 1.14, "charge": -0.73, "hydrogen_bonds_accepted": 0, "angle_from_the_leaving_atom": 92}, {"atoms": "Ti2–O4", "group": "OH₂", "length_ang": 2.242, "bond_order": 0.25, "charge": -0.74, "hydrogen_bonds_accepted": 0, "angle_from_the_leaving_atom": 81}, {"atoms": "Ti2–O9", "group": "O(P)", "length_ang": 1.981, "bond_order": 0.61, "charge": -0.95, "hydrogen_bonds_accepted": 0, "angle_from_the_leaving_atom": 150}, {"atoms": "Ti2–O10", "group": "O(P)", "length_ang": 2.113, "bond_order": 0.39, "charge": -0.99, "hydrogen_bonds_accepted": 1, "angle_from_the_leaving_atom": 81}]}], "ways_into_side_wells": [{"from": "intermediate 1", "to": "intermediate 2", "point": "saddle 3", "what": "Between the two ends of its descents, Ti2–O10 forms.", "unstable_mode_per_cm": "95i", "that_mode_mostly_changes": ["Ti2–O10"], "free_energy_at_25_C_kJ_per_mol": {"ωB97M-V": -20.2, "PBE0-D3(BJ)": -23.1, "r²SCAN-D4": -30.7, "LC-ωPBE-D3(BJ)": -17.0, "ωB97M-V in C-PCM": -23.4}, "energy_without_thermal_terms_by_ωB97M-V_kJ_per_mol": -93.7, "centre": "Ti2", "centre's_charge": 1.51, "centre's_neighbours": [{"atoms": "Ti2–N5", "group": "NH₃, which leaves", "length_ang": 2.184, "bond_order": 0.4, "charge": -0.78, "hydrogen_bonds_accepted": 0}, {"atoms": "Ti2–O1", "group": "OH", "length_ang": 1.811, "bond_order": 1.03, "charge": -0.75, "hydrogen_bonds_accepted": 0, "angle_from_the_leaving_atom": 88}, {"atoms": "Ti2–O3", "group": "OH", "length_ang": 1.79, "bond_order": 1.14, "charge": -0.7, "hydrogen_bonds_accepted": 0, "angle_from_the_leaving_atom": 94}, {"atoms": "Ti2–O4", "group": "OH₂", "length_ang": 2.077, "bond_order": 0.4, "charge": -0.71, "hydrogen_bonds_accepted": 0, "angle_from_the_leaving_atom": 170}, {"atoms": "Ti2–O9", "group": "O(P)", "length_ang": 1.876, "bond_order": 0.8, "charge": -0.9, "hydrogen_bonds_accepted": 0, "angle_from_the_leaving_atom": 86}, {"atoms": "Ti2–O10", "group": "O(P)", "length_ang": 2.878, "bond_order": 0.07, "charge": -1.08, "hydrogen_bonds_accepted": 1, "angle_from_the_leaving_atom": 85}]}], "net_reaction": {"about": "That bond's reaction with the neutral reagent, between separate molecules in the continuum with no explicit water, each at 1 mol/L but for water, which is pure. The form of [NH2][Ti]([OH])([OH])[OH] that is used has NH₃(Ti) and O(Ti) in place of the named form's NH₂(Ti) and OH(Ti), since none was found that is clearly lower by ωB97M-V. Against eight measured equilibria, ωB97M-V's net reactions are 28 kJ/mol (109%) too favourable for the four in which HF replaces a borate's OH, and 6 (47%) off on average for the rest.", "smiles": "O=P(O)(O)O + [NH2][Ti]([OH])([OH])[OH] >> N + O=P(O)(O)[O][Ti]([OH])([OH])[OH]", "free_energy_at_25_C_kJ_per_mol": {"ωB97M-V": -26.4, "PBE0-D3(BJ)": -28.3, "r²SCAN-D4": -29.9, "LC-ωPBE-D3(BJ)": -23.8, "CCSD(T)": 3.9, "ωB97M-V in C-PCM": -31.5}, "energy_without_thermal_terms_by_ωB97M-V_kJ_per_mol": -26.5}, "other_saddles_or_held_points": {"about": "These are the structures' own B3LYP-D4 energies, with no thermal terms, above the reactants' complex. None is on the paths above.", "list": [{"between": ["the products' complex", "intermediate 2"], "is_a_saddle": true, "energy_kJ_per_mol": 52.3, "changing_bonds_ang": ["Ti–N 3.00", "N–H 2.06"]}]}, "starts_in_the_search": 10703, "series": ["M(OH)₃–NH₂, in which what changes is the element M", "Ti(OH)₃–NH₂ with each etchant"], "structures_ang": {"the separate cluster": ["N -1.482 -0.209 -0.173", "Ti 0.595 0.201 0.164", "O 1.328 -1.331 0.908", "O 0.614 1.493 1.204", "O 1.339 0.599 -1.489", "H -1.970 0.594 -0.584", "H -1.625 -1.001 -0.810", "H 1.581 -1.404 1.841", "H -1.974 -0.436 0.698", "H 1.593 1.494 -1.760"], "the reactants' complex": ["O 1.365 0.074 -1.598", "Ti 1.130 -0.573 -0.088", "O 1.890 -2.274 -0.123", "O -0.845 -1.192 -0.358", "N 2.924 0.253 0.865", "O -0.280 1.559 -3.023", "P -1.592 1.715 -2.121", "O -2.251 0.377 -1.919", "O -2.558 2.557 -3.085", "O -1.266 2.501 -0.877", "O 0.668 -1.185 2.291", "O 0.261 1.210 0.804", "O -2.035 -1.744 2.026", "H -2.296 3.486 -3.198", "H 2.335 -2.590 -0.925", "H -1.372 -1.404 0.452", "H 2.949 1.274 0.812", "H 3.782 -0.094 0.428", "H 0.418 1.015 -2.546", "H 2.972 0.003 1.857", "H -1.419 -0.614 -0.953", "H -0.276 -1.445 2.375", "H 1.174 -1.974 2.537", "H -0.352 1.729 0.191", "H -0.216 1.081 1.638", "H -2.694 -1.118 2.368", "H -2.415 -2.625 2.170"], "saddle 1": ["O 1.066 3.338 0.303", "Ti 0.507 1.816 0.105", "O 0.681 1.429 -1.739", "O 2.135 0.595 0.605", "N -1.613 2.096 -0.166", "O -0.209 -0.813 -2.650", "P -0.722 -1.691 -1.426", "O -1.294 -0.776 -0.371", "O 0.319 -2.677 -0.976", "O -1.879 -2.583 -2.106", "O -0.115 1.298 2.044", "O 1.694 -1.917 1.156", "O -0.807 -1.182 2.209", "H -2.630 -2.064 -2.438", "H 0.970 2.106 -2.370", "H 2.890 0.634 -0.004", "H -2.101 2.498 0.637", "H -1.971 1.144 -0.321", "H 0.157 0.089 -2.353", "H -1.848 2.658 -0.988", "H 1.993 -0.384 0.828", "H 0.485 1.554 2.763", "H -0.388 0.329 2.210", "H 1.230 -2.273 0.342", "H 2.467 -2.480 1.306", "H 0.073 -1.605 2.147", "H -1.089 -1.138 1.254"], "intermediate 1": ["O 1.348 2.464 0.989", "Ti 0.299 1.072 0.472", "O -1.353 1.909 0.400", "O 0.104 0.178 2.155", "N 0.710 1.659 -1.641", "O -0.314 -3.073 -0.800", "P -0.975 -1.938 -0.091", "O -0.871 -2.098 1.484", "O -2.517 -1.941 -0.445", "O -0.419 -0.547 -0.427", "O -3.591 0.347 0.248", "O 2.230 -2.196 -1.322", "O 2.190 -0.010 0.214", "H 2.261 2.733 0.811", "H 2.873 -2.851 -1.010", "H 0.884 0.134 2.730", "H 1.693 1.540 -1.898", "H 0.474 2.639 -1.814", "H 0.160 1.095 -2.292", "H -1.449 2.862 0.551", "H 1.342 -2.608 -1.167", "H -2.813 0.957 0.328", "H -3.989 0.326 1.132", "H -2.987 -1.090 -0.159", "H 2.222 -0.824 -0.369", "H 2.984 0.509 0.019", "H -0.493 -1.248 1.903"], "saddle 2": ["O 1.473 -2.208 -1.660", "Ti 1.183 -0.722 -0.629", "O 2.783 0.142 -0.875", "O 0.223 0.102 -2.437", "N -1.361 -1.779 -0.658", "O -1.729 2.440 0.438", "P -0.825 1.423 1.045", "O -1.625 0.146 1.586", "O 0.261 0.885 0.113", "O -0.162 2.029 2.344", "O 1.354 -1.480 1.016", "O -1.822 1.814 -2.243", "O 1.395 0.107 3.341", "H 1.088 -2.500 -2.499", "H -1.667 2.610 -2.774", "H 0.007 -0.504 -3.161", "H -1.041 -2.376 -1.423", "H -1.778 -2.419 0.024", "H -2.123 -1.215 -1.043", "H 3.075 0.810 -0.233", "H -1.841 2.127 -1.304", "H 1.026 -0.329 4.126", "H -0.539 0.745 -2.358", "H 1.368 -0.954 1.849", "H 2.296 0.366 3.594", "H 0.447 1.377 2.800", "H -1.466 -0.637 1.020"], "the products' complex": ["O -2.675 -1.901 -1.043", "Ti -0.113 1.402 -0.412", "O 1.089 1.899 0.955", "O 0.743 2.062 -1.906", "N 3.104 0.157 1.649", "O -0.664 -2.090 0.766", "P 0.647 -1.840 0.036", "O 0.670 -0.365 -0.474", "O 0.682 -2.756 -1.296", "O 1.909 -2.173 0.782", "O -1.288 2.808 -0.222", "O -1.636 0.475 -1.749", "O -1.408 0.432 1.135", "H -3.541 -1.831 -0.612", "H 2.378 0.890 1.434", "H -2.365 1.075 -1.970", "H 2.724 -0.780 1.351", "H 3.966 0.363 1.134", "H -2.029 -2.079 -0.312", "H 1.429 1.545 -2.357", "H -0.120 -2.681 -1.840", "H -2.108 2.852 0.291", "H 0.979 2.765 1.375", "H 3.310 0.150 2.652", "H -2.061 -0.389 -1.485", "H -2.359 0.564 1.001", "H -1.259 -0.555 1.117"], "intermediate 2": ["O 0.833 0.715 -2.998", "Ti 0.167 0.711 -1.307", "O -0.681 2.288 -1.345", "O 0.981 -1.378 -1.288", "N -1.666 -0.382 -1.653", "O 1.809 -0.215 2.035", "P 0.969 0.882 1.264", "O 0.796 2.060 2.166", "O 1.660 1.218 -0.107", "O -0.331 0.246 0.693", "O -1.116 3.629 0.942", "O 1.200 -2.613 1.103", "O -1.406 -2.110 1.502", "H 1.327 0.043 -3.493", "H 1.614 -3.463 1.313", "H -0.915 2.830 -0.537", "H -1.536 -1.391 -1.539", "H -2.030 -0.226 -2.597", "H -2.395 -0.093 -0.996", "H 1.689 -1.153 1.701", "H -1.118 -1.194 1.267", "H 1.105 -1.888 -0.447", "H 1.787 -1.519 -1.807", "H -0.824 4.552 0.890", "H 0.243 -2.666 1.362", "H -1.744 -2.049 2.408", "H -0.418 3.164 1.469"], "saddle 3": ["O -2.293 -0.811 1.159", "Ti -0.530 -0.556 1.488", "O -0.212 -0.064 3.180", "O -0.712 1.375 0.744", "N -0.400 -2.691 1.929", "O 1.801 -2.729 -0.866", "P 1.115 -1.402 -0.856", "O 2.003 -0.408 -1.732", "O 1.118 -0.778 0.621", "O -0.346 -1.353 -1.271", "O -1.454 0.999 -1.793", "O 1.484 2.789 0.298", "O 0.998 2.009 -2.292", "H -2.673 -1.252 0.382", "H 2.285 2.340 0.609", "H -1.123 1.377 -0.163", "H -0.594 -3.266 1.104", "H -1.081 -2.964 2.643", "H 0.526 -2.962 2.269", "H -0.904 0.118 3.840", "H 1.459 2.625 -0.673", "H -1.128 0.059 -1.695", "H 0.136 1.905 0.660", "H -2.335 0.964 -2.194", "H 0.032 1.803 -2.296", "H 1.212 2.382 -3.160", "H 1.615 0.490 -1.936"]}, "run_times": ["search by a learned potential (OrbMol-v2) plus a model of solvation (27 atoms): 686 s on 32 vCPUs (AMD EPYC).", "convergence of saddles, with the descents to their ends, by B3LYP-D4 in C-PCM water, in PySCF, 5 runs (27 atoms): 538 to 1,085 s each on 16 vCPUs (AMD EPYC, Intel Xeon).", "relaxation of the lowest candidates by B3LYP-D4 in C-PCM water, in PySCF, 7 runs (27 atoms): 185 to 609 s each on 16 vCPUs (AMD EPYC, Intel Xeon).", "search by a learned potential (OrbMol-v2) plus a model of solvation, 7 runs (10 to 27 atoms): 38 to 1,501 s each on 16 vCPUs (AMD EPYC, Intel Xeon).", "vibrations by B3LYP-D4 in C-PCM water, in PySCF, 8 runs (27 atoms): 526 to 779 s each on 32 vCPUs (AMD EPYC, Intel Xeon).", "def2-TZVPD single points in PySCF, in four functionals in SMD water, and in ωB97M-V also in C-PCM and a vacuum, 12 runs (27 atoms): 588 to 931 s each on 8 vCPUs (AMD EPYC, Intel Xeon).", "search by a learned potential (OrbMol-v2) plus a model of solvation, 3 runs (4 to 10 atoms): 14 to 238 s each on 4 vCPUs (AMD EPYC).", "relaxation of the lowest candidates by B3LYP-D4 in C-PCM water, in PySCF, 5 runs (4 to 17 atoms): 19 to 276 s each on 4 vCPUs (AMD EPYC, Intel Xeon).", "vibrations by B3LYP-D4 in C-PCM water, in PySCF, 3 runs (4 to 10 atoms): 12 to 167 s each on 4 vCPUs (AMD EPYC, Intel Xeon).", "vibrations by B3LYP-D4 in C-PCM water, in PySCF, 3 runs (14 to 17 atoms): 212 to 218 s each on 16 vCPUs (AMD EPYC, Intel Xeon).", "def2-TZVPD single points in PySCF, in four functionals in SMD water, and in ωB97M-V also in C-PCM and a vacuum, 6 runs (4 to 17 atoms): 14 to 377 s each on 4 vCPUs (AMD EPYC, Intel Xeon).", "relaxation of the lowest candidates by B3LYP-D4 in C-PCM water, in PySCF (14 atoms): 258 s on 8 vCPUs (Intel Xeon)."]}